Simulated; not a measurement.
{"formula": "AgS2O6F2", "space_group": "P2_1/c", "property": "electric field gradients and quadrupole couplings", "method": {"name": "r²SCAN", "program": "dft", "known_error": "In our tests on 74 crystals, none a known magnet or with a U, 83 quadrupole couplings lay typically 10% from the measured ones, but small ones can be far off, and in four salts with nearly degenerate d orbitals Fe's Mössbauer splittings were mostly 1.6 to 3 times too large."}, "notes": ["The gradients are for atoms at rest. Vzz is the tensor's principal value of largest size. A coupling is the size of eQVzz/h, for the isotope's tabulated quadrupole moment Q (Stone, IAEA, INDC(NDS)-0833, 2021). A site's number counts its element's sites in the structure's order.", "The gradients are those of the magnetic state, whose order, uneven filling of the orbitals or slight distortion can give a site a gradient or an asymmetry that the structure's symmetry forbids. Where it makes a site's atoms differ, the largest is given. An NQR line leaves out the hyperfine field of that order, which would split it.", "The remaining notes are on the crystal's structure and ground state.", "r²SCAN can choose the wrong magnetic order, or give one to a crystal that really has none."], "caution": "The crystal's structure or ground state is in some doubt; see the notes after the results.", "values": {"sites": {"Ag1": {"Vzz_1e21_V_per_m2": -12.6, "asymmetry": 0.16}, "Ag2": {"Vzz_1e21_V_per_m2": -14.9, "asymmetry": 0.28}, "S1": {"Vzz_1e21_V_per_m2": 8.57, "asymmetry": 0.26, "isotope": "33S", "quadrupole_coupling_size_MHz": 14.4, "highest_NQR_line_MHz": 7.27}, "S2": {"Vzz_1e21_V_per_m2": 8.31, "asymmetry": 0.3, "isotope": "33S", "quadrupole_coupling_size_MHz": 13.9, "highest_NQR_line_MHz": 7.07}, "O1": {"Vzz_1e21_V_per_m2": 13.0, "asymmetry": 0.43, "Vzz_axis": "towards a neighbouring S", "isotope": "17O", "quadrupole_coupling_size_MHz": 8.06, "highest_NQR_line_MHz": 2.34}, "O2": {"Vzz_1e21_V_per_m2": 13.6, "asymmetry": 0.3, "Vzz_axis": "towards a neighbouring S", "isotope": "17O", "quadrupole_coupling_size_MHz": 8.39, "highest_NQR_line_MHz": 2.47}, "O3": {"Vzz_1e21_V_per_m2": 12.7, "asymmetry": 0.13, "Vzz_axis": "towards a neighbouring S", "isotope": "17O", "quadrupole_coupling_size_MHz": 7.83, "highest_NQR_line_MHz": 2.34}, "O4": {"Vzz_1e21_V_per_m2": 12.5, "asymmetry": 0.15, "Vzz_axis": "towards a neighbouring S", "isotope": "17O", "quadrupole_coupling_size_MHz": 7.76, "highest_NQR_line_MHz": 2.32}, "O5": {"Vzz_1e21_V_per_m2": 13.6, "asymmetry": 0.26, "Vzz_axis": "towards a neighbouring S", "isotope": "17O", "quadrupole_coupling_size_MHz": 8.42, "highest_NQR_line_MHz": 2.49}, "O6": {"Vzz_1e21_V_per_m2": 13.3, "asymmetry": 0.38, "Vzz_axis": "towards a neighbouring S", "isotope": "17O", "quadrupole_coupling_size_MHz": 8.22, "highest_NQR_line_MHz": 2.4}, "F1": {"Vzz_1e21_V_per_m2": 24.3, "asymmetry": 0.02}, "F2": {"Vzz_1e21_V_per_m2": 24.5, "asymmetry": 0.02}}}, "structure": {"cell": {"a": 10.24, "b": 7.819, "c": 8.965, "beta": 113.46}, "sites": [["Ag", "2a", 0, 0, 0], ["Ag", "2d", 0.5, 0, 0.5], ["S", "4e", 0.1467, 0.2193, 0.3306], ["S", "4e", 0.344, 0.7344, 0.2034], ["O", "4e", 0.0255, 0.2045, 0.174], ["O", "4e", 0.1465, 0.1186, 0.9108], ["O", "4e", 0.2101, 0.6906, 0.6798], ["O", "4e", 0.282, 0.1744, 0.3311], ["O", "4e", 0.3515, 0.6641, 0.0567], ["O", "4e", 0.4709, 0.6641, 0.7957], ["F", "4e", 0.114, 0.0833, 0.4392], ["F", "4e", 0.3585, 0.5747, 0.3134]], "relaxed_in": "r²SCAN", "starting_structure": "a calculated one from the Materials Project"}, "ground_state": {"method": "r²SCAN", "program": "dft", "energy_above_hull_meV_per_atom": 0, "magnetic_order": "ferromagnetic", "kind_of_order_is_decided_in_this_method": false}, "notes_on_the_results": {"notes": ["By Löwdin's projections, O2's p orbital along the axis of Vzz holds 1.45 electrons, and the two across it 1.76 each on average; O5's p orbital along the axis of Vzz holds 1.45 electrons, and the two across it 1.76 each on average; O6's p orbital along the axis of Vzz holds 1.45 electrons, and the two across it 1.75 each on average. These counts move charge from anions to cations, so they compare only between sites with like neighbours, and to about 0.03 electron. In our tests such counts followed large changes of a gradient, but not always those of about 10%.", "The remaining notes are on the crystal's structure and ground state.", "The magnetic order is undecided, since the lowest states are too close to rank with confidence.", "Without a U, the gap in r²SCAN of a compound with moments on an open d shell can be several times too narrow."]}, "run_times": {"this_property": ["r²SCAN single point with electric field gradients (44 atoms, 80 k-points, spin-polarised): 99 s on 16 vCPUs (AMD EPYC).", "r²SCAN single point (44 atoms, 80 k-points, spin-polarised): 1.8 min on 16 vCPUs (AMD EPYC).", "Together these used 56 vCPU-minutes."]}}